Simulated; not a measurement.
{"material": "Sn(100) on Ti-ended PbTiO₃(100) (tetragonal perovskite structure)", "family": "metal films on oxides and halides", "design": {"metal": "Sn(100)", "substrate": "PbTiO3(100):Ti"}, "interface": "Sn(100) on Ti-ended PbTiO₃(100) (tetragonal perovskite structure)", "metal_structure": "β-tin", "model": "A clean film on a clean face, at 0 K. It is strained to a common cell with at least six of its atoms to a layer, and never to a smaller one or a multiple of that, even where the two lattices match, so it usually meets the face at many different sites. The work of adhesion is the work to part them, or twice the metal's surface energy if that is less. The contact angle follows from it by the Young–Dupré equation.", "method": "r²SCAN+rVV10 with PAW at 450 eV, in the DFT code. The learned potential PET-MAD searched for the face's reconstruction and the film's placing, and DFT relaxed the lowest that it found, with the ceramic's lower half held and the film's outer layers rigid. There is no dipole correction. Each material's crystal and surface energy, and an insulator's band edges, were calculated once beforehand, and aren't among this design's timed runs.", "check_against_measurements": {"summary": "The work of adhesion was compared with published wetting, mostly read at second hand (Harding 1970, Ogino 1973, Li 1992, Gladkikh 2015, and others). Nearly all is of liquid drops, whose works were divided by 0.78, the median ratio of the liquids' measured tensions to the calculated surface energies. On 46 pairs, changes were 0.73 J/m² off, against 0.84 for predicting none, but changes of substrate alone were no better than predicting none, and Fe, Co and Ni on silica came out about 1 J/m² too low. So the least change is supported only for a change of metal. A single contact angle, fitted to all pairs, does better, at 0.60. Pairs that reacted in the laboratory were left out, though some are allowed here, such as Ti on MgO. The angle was not scored, and the height and the barrier are unchecked. Three pairs that were found later, on Y₂O₃ and BaTiO₃, were missed by 0.4 to 0.6 J/m², and leave those figures nearly as they are. Only 16 of the listed crystals were compared, so the rest are unchecked, as are films of Sb, Bi and compounds.", "properties": {"work of adhesion": {"bar": "missed, with an error in a change of 0.73 J/m² where at most 0.45 was allowed, and 73% of signs right where 80% were needed", "least_change_taken_as_resolved": "0.8 J/m²"}}, "failed": {"a work of adhesion's change between two substrates": "an error in a change of 0.68 J/m², against a bar of 0.45 and 0.60 for predicting no change"}}, "known_limit": "The work to part is the strained film's, while the metal's surface energy is the unstrained one. The contact angle, the cap on the work of adhesion and any interface energy therefore mix the two, and may be biased where the strain changes the film's area by over 5%, as it does in this cell. The size of that bias wasn't calculated.", "warnings": ["This face's ending names its highest atoms, or an ionic crystal's highest cation, which needn't make up its whole outer plane.", "A barrier below about 1 eV may be no barrier at all, since r²SCAN's Fermi level stops near its own conduction edge, which lies up to 0.8 eV below HSE06's.", "There is no Hubbard U, and no spin unless the metal is a magnet, so electrons that pass to the oxide's cations are poorly described.", "There is no spin–orbit coupling, which weakens the bonds of metallic bismuth, and lowers the conduction edge of a compound of lead or bismuth."], "work_of_adhesion_J_per_m2": 0.58, "work_to_part_J_per_m2": 0.58, "work_to_part_before_sides_relax_J_per_m2": 0.78, "work_to_part_by_PET_MAD_J_per_m2": 0.2, "contact_angle_degrees": 91, "metal_surface_energy_J_per_m2": 0.59, "ceramic_surface_energy_mean_of_both_faces_J_per_m2": 1.07, "first_layer_above_highest_ceramic_atom_angstrom": 2.57, "first_layer_to_nearest_ceramic_atom": {"Sn–Ti": {"least_angstrom": 3.06, "mean_angstrom": 3.36}, "Sn–O": {"least_angstrom": 2.21, "mean_angstrom": 3.06}, "Sn–Pb": {"least_angstrom": 4.42, "mean_angstrom": 4.94}}, "in_the_top_angstrom_of_a_cell_of_the_bare_face": "2 O and 1 Ti", "area_angstrom2": 98.0, "film_principal_strains": [0.0408, 0.0172], "angle_as_laid_between_film_shortest_in_plane_bond_and_face_shortest_repeat_degrees": 60.5, "k_mesh": [3, 3, 1], "electron_barrier_with_HSE06_edges_eV": 0.83, "ceramic_HSE06_gap_on_its_mesh_eV": 2.93, "barrier_range_over_the_middle_atoms_eV": 0.22, "barrier_definition": "The bulk's HSE06 conduction edge, lined up on the electrostatic potential at the slab's middle atoms, less the slab's r²SCAN+rVV10 Fermi level. The range is the span of those atoms' line-ups. That span is between single sites of a thin, relaxed slab, and isn't the mean's error. In 173 test designs the innermost atoms alone moved the mean by at most about 0.25 eV.", "bulk_HSE06_and_r2SCAN_edges_seconds_on_16_CPUs": 9, "crystals": ["PbTiO₃ is indexed in P4mm, with a = 3.874 Å, c = 4.215 Å, as DFT relaxed it. It started from the Crystallography Open Database's entry 2107521, which PET-MAD relaxed first."], "structure_relaxed_by_PET_MAD": {"cell_angstrom": [[7.749, 4.215, 0.0], [-7.749, 8.43, 0.0], [0.0, 0.0, 32.223]], "elements": ["Ti", "Ti", "Ti", "Ti", "Ti", "Ti", "O", "O", "O", "O", "O", "O", "O", "O", "O", "O", "O", "O", "Pb", "Pb", "Pb", "Pb", "Pb", "Pb", "O", "O", "O", "O", "O", "O", "Ti", "Ti", "Ti", "Ti", "Ti", "Ti", "O", "O", "O", "O", "O", "O", "O", "O", "O", "O", "O", "O", "Pb", "Pb", "Pb", "Pb", "Pb", "Pb", "O", "O", "O", "O", "O", "O", "Ti", "Ti", "Ti", "Ti", "Ti", "Ti", "O", "O", "O", "O", "O", "O", "O", "O", "O", "O", "O", "O", "Pb", "Pb", "Pb", "Pb", "Pb", "Pb", "O", "O", "O", "O", "O", "O", "Sn", "Sn", "Sn", "Sn", "Sn", "Sn", "Sn", "Sn", "Sn", "Sn", "Sn", "Sn", "Sn", "Sn", "Sn", "Sn", "Sn", "Sn", "Sn", "Sn", "Sn", "Sn", "Sn", "Sn", "Sn", "Sn", "Sn", "Sn", "Sn", "Sn", "Sn", "Sn", "Sn", "Sn", "Sn", "Sn", "Sn", "Sn", "Sn", "Sn"], "positions_angstrom": [[-1.946, 2.082, 15.104], [-1.907, 6.758, 15.068], [-5.76, 6.59, 15.042], [1.858, 2.25, 15.085], [1.944, 6.405, 15.093], [-1.857, 10.683, 15.054], [5.812, 4.565, 15.072], [-1.991, 4.959, 15.476], [2.017, 9.038, 15.034], [-5.862, 8.932, 15.122], [1.902, 4.666, 15.082], [-1.919, 8.895, 15.112], [3.897, 6.744, 15.225], [-3.893, 6.939, 15.174], [-0.005, 10.973, 15.187], [-0.051, 2.548, 15.238], [0.051, 6.854, 15.159], [3.855, 2.58, 15.455], [-3.847, 4.27, 13.513], [-3.884, 8.514, 13.238], [-0.002, 0.035, 13.205], [-0.057, 4.232, 13.348], [0.16, 8.512, 13.343], [3.851, 4.24, 13.223], [-1.936, 2.594, 13.276], [-1.943, 6.783, 13.238], [-5.818, 6.883, 13.194], [1.966, 2.574, 13.258], [1.989, 6.841, 13.235], [-2.014, 10.977, 13.226], [-1.966, 2.29, 11.26], [-1.912, 6.478, 11.242], [-5.785, 6.475, 11.234], [1.917, 2.279, 11.231], [1.948, 6.487, 11.26], [-1.937, 10.669, 11.232], [5.805, 4.735, 11.307], [-1.914, 4.718, 11.268], [1.952, 8.935, 11.292], [-5.835, 8.945, 11.266], [1.947, 4.718, 11.32], [-1.95, 8.916, 11.249], [3.884, 6.832, 11.27], [-3.871, 6.861, 11.281], [-0.013, 11.057, 11.291], [0.006, 2.652, 11.319], [0.013, 6.842, 11.288], [3.865, 2.64, 11.274], [3.874, 8.407, 9.332], [-3.874, 8.407, 9.332], [-0.0, 12.622, 9.332], [-0.0, 4.192, 9.332], [-0.0, 8.407, 9.332], [3.874, 4.192, 9.332], [-1.937, 2.609, 9.332], [-1.937, 6.824, 9.332], [-5.812, 6.824, 9.332], [1.937, 2.609, 9.332], [1.937, 6.824, 9.332], [-1.937, 11.039, 9.332], [-1.937, 2.232, 7.343], [-1.937, 6.447, 7.343], [-5.812, 6.447, 7.343], [1.937, 2.232, 7.343], [1.937, 6.447, 7.343], [-1.937, 10.662, 7.343], [5.813, 4.669, 7.339], [-1.935, 4.669, 7.339], [1.939, 8.884, 7.339], [-5.81, 8.884, 7.339], [1.939, 4.669, 7.339], [-1.935, 8.884, 7.339], [3.875, 6.845, 7.377], [-3.874, 6.845, 7.377], [0.0, 11.06, 7.377], [0.0, 2.63, 7.377], [0.0, 6.845, 7.377], [3.875, 2.63, 7.377], [3.871, 8.214, 5.5], [-3.878, 8.214, 5.5], [-0.003, 12.429, 5.5], [-0.003, 3.999, 5.5], [-0.003, 8.214, 5.5], [3.871, 3.999, 5.5], [-1.937, 2.619, 5.501], [-1.937, 6.834, 5.501], [-5.811, 6.834, 5.501], [1.937, 2.619, 5.501], [1.937, 6.834, 5.501], [-1.937, 11.049, 5.501], [-2.886, 14.356, 18.164], [0.159, 13.529, 18.203], [1.703, 6.848, 18.181], [-4.516, 8.481, 18.17], [-1.392, 7.686, 18.207], [-3.831, 11.431, 17.607], [-0.812, 10.668, 18.237], [-6.841, 12.302, 18.245], [2.612, 9.714, 18.271], [5.595, 8.916, 17.626], [-5.387, 11.894, 20.919], [-2.41, 11.086, 20.87], [-0.833, 4.319, 20.916], [0.792, 10.213, 20.902], [3.953, 9.375, 20.936], [-4.31, 14.778, 20.812], [-1.206, 13.92, 20.899], [0.318, 7.167, 20.84], [1.887, 13.085, 20.88], [-2.778, 8.021, 20.873], [-3.27, 14.481, 23.789], [-0.171, 13.638, 23.789], [1.379, 6.894, 23.789], [-4.82, 8.58, 23.789], [-1.721, 7.737, 23.789], [-3.27, 11.32, 23.789], [-0.171, 10.477, 23.789], [-6.37, 12.163, 23.789], [2.928, 9.634, 23.789], [6.028, 8.791, 23.789], [-5.595, 11.952, 26.723], [-2.496, 11.109, 26.723], [-0.946, 4.365, 26.723], [0.604, 10.266, 26.723], [3.703, 9.423, 26.723], [-4.045, 14.692, 26.723], [-0.946, 13.849, 26.723], [0.604, 7.105, 26.723], [2.154, 13.006, 26.723], [-2.496, 7.948, 26.723]]}, "structure_relaxed_by_DFT": {"cell_angstrom": [[7.749, 4.215, 0.0], [-7.749, 8.43, 0.0], [0.0, 0.0, 32.223]], "elements": ["Ti", "Ti", "Ti", "Ti", "Ti", "Ti", "O", "O", "O", "O", "O", "O", "O", "O", "O", "O", "O", "O", "Pb", "Pb", "Pb", "Pb", "Pb", "Pb", "O", "O", "O", "O", "O", "O", "Ti", "Ti", "Ti", "Ti", "Ti", "Ti", "O", "O", "O", "O", "O", "O", "O", "O", "O", "O", "O", "O", "Pb", "Pb", "Pb", "Pb", "Pb", "Pb", "O", "O", "O", "O", "O", "O", "Ti", "Ti", "Ti", "Ti", "Ti", "Ti", "O", "O", "O", "O", "O", "O", "O", "O", "O", "O", "O", "O", "Pb", "Pb", "Pb", "Pb", "Pb", "Pb", "O", "O", "O", "O", "O", "O", "Sn", "Sn", "Sn", "Sn", "Sn", "Sn", "Sn", "Sn", "Sn", "Sn", "Sn", "Sn", "Sn", "Sn", "Sn", "Sn", "Sn", "Sn", "Sn", "Sn", "Sn", "Sn", "Sn", "Sn", "Sn", "Sn", "Sn", "Sn", "Sn", "Sn", "Sn", "Sn", "Sn", "Sn", "Sn", "Sn", "Sn", "Sn", "Sn", "Sn"], "positions_angstrom": [[-1.95, 2.161, 15.046], [-1.936, 6.639, 15.04], [-5.776, 6.477, 15.037], [1.866, 2.271, 15.052], [1.945, 6.44, 15.053], [-1.866, 10.644, 15.029], [5.837, 4.636, 15.018], [-1.963, 4.846, 15.404], [1.992, 8.943, 15.004], [-5.83, 8.95, 15.08], [1.927, 4.685, 15.039], [-1.922, 8.873, 15.054], [3.894, 6.738, 15.156], [-3.881, 6.861, 15.157], [0.016, 10.961, 15.152], [-0.027, 2.572, 15.17], [0.029, 6.805, 15.081], [3.901, 2.599, 15.342], [-3.882, 4.226, 13.326], [-3.908, 8.487, 13.271], [0.012, 0.022, 13.273], [-0.015, 4.266, 13.326], [0.074, 8.464, 13.29], [3.873, 4.253, 13.266], [-1.933, 2.632, 13.227], [-1.957, 6.765, 13.205], [-5.799, 6.842, 13.194], [1.976, 2.591, 13.23], [1.983, 6.835, 13.186], [-1.984, 10.986, 13.21], [-1.939, 2.276, 11.241], [-1.933, 6.467, 11.23], [-5.801, 6.472, 11.23], [1.934, 2.271, 11.23], [1.943, 6.471, 11.24], [-1.936, 10.67, 11.229], [5.814, 4.725, 11.283], [-1.929, 4.705, 11.235], [1.954, 8.924, 11.265], [-5.819, 8.935, 11.257], [1.944, 4.702, 11.283], [-1.942, 8.912, 11.242], [3.884, 6.832, 11.256], [-3.874, 6.842, 11.253], [-0.004, 11.04, 11.27], [0.009, 2.634, 11.286], [0.005, 6.824, 11.267], [3.874, 2.622, 11.251], [3.874, 8.407, 9.332], [-3.874, 8.407, 9.332], [0.0, 12.622, 9.332], [0.0, 4.192, 9.332], [0.0, 8.407, 9.332], [3.874, 4.192, 9.332], [-1.937, 2.609, 9.332], [-1.937, 6.824, 9.332], [-5.812, 6.824, 9.332], [1.937, 2.609, 9.332], [1.937, 6.824, 9.332], [-1.937, 11.039, 9.332], [-1.937, 2.232, 7.343], [-1.937, 6.447, 7.343], [-5.812, 6.447, 7.343], [1.937, 2.232, 7.343], [1.937, 6.447, 7.343], [-1.937, 10.662, 7.343], [5.813, 4.669, 7.339], [-1.935, 4.669, 7.339], [1.939, 8.884, 7.339], [-5.81, 8.884, 7.339], [1.939, 4.669, 7.339], [-1.935, 8.884, 7.339], [3.875, 6.845, 7.377], [-3.874, 6.845, 7.377], [0.0, 11.06, 7.377], [0.0, 2.63, 7.377], [0.0, 6.845, 7.377], [3.875, 2.63, 7.377], [3.871, 8.214, 5.5], [-3.878, 8.214, 5.5], [-0.003, 12.429, 5.5], [-0.003, 3.999, 5.5], [-0.003, 8.214, 5.5], [3.871, 3.999, 5.5], [-1.937, 2.619, 5.501], [-1.937, 6.834, 5.501], [-5.811, 6.834, 5.501], [1.937, 2.619, 5.501], [1.937, 6.834, 5.501], [-1.937, 11.049, 5.501], [-2.812, 14.295, 18.048], [0.206, 13.512, 18.113], [1.637, 6.875, 18.07], [-4.429, 8.485, 18.042], [-1.378, 7.706, 18.001], [-3.871, 11.478, 17.518], [-0.878, 10.685, 18.144], [-6.86, 12.293, 18.048], [2.568, 9.736, 18.116], [5.521, 8.871, 17.595], [-5.431, 11.907, 20.709], [-2.465, 11.102, 20.722], [-0.876, 4.342, 20.743], [0.848, 10.205, 20.742], [3.916, 9.402, 20.788], [-4.362, 14.795, 20.646], [-1.299, 13.929, 20.776], [0.247, 7.181, 20.732], [1.818, 13.118, 20.74], [-2.765, 8.034, 20.711], [-3.3, 14.489, 23.639], [-0.201, 13.646, 23.639], [1.349, 6.902, 23.639], [-4.85, 8.588, 23.639], [-1.75, 7.745, 23.639], [-3.3, 11.328, 23.639], [-0.201, 10.485, 23.639], [-6.4, 12.171, 23.639], [2.899, 9.642, 23.639], [5.998, 8.799, 23.639], [-5.625, 11.96, 26.573], [-2.525, 11.117, 26.573], [-0.976, 4.373, 26.573], [0.574, 10.274, 26.573], [3.674, 9.431, 26.573], [-4.075, 14.7, 26.573], [-0.976, 13.857, 26.573], [0.574, 7.113, 26.573], [2.124, 13.014, 26.573], [-2.525, 7.956, 26.573]]}, "run_times": ["search of a film's placings with PET-MAD (130 atoms): 143 s on 16 vCPUs (Intel Xeon).", "r²SCAN+rVV10 relaxation of a slab, 5 runs (40 to 130 atoms): 40 to 533 s each on 16 vCPUs (AMD EPYC, Intel Xeon).", "r²SCAN+rVV10 levels of a slab (130 atoms): 98 s on 16 vCPUs (AMD EPYC)."]}